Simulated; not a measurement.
{"material": "amorphous Ti₀.₉P₀.₁O₂.₀₅ on GaN", "family": "amorphous insulators on GaN and silicon carbide", "design": {"channel": "GaN", "host": "Ti", "guest": "P", "share": 0.1, "nitrogen": 0}, "what": "band alignment of amorphous Ti₀.₉P₀.₁O₂.₀₅ on GaN(0001)", "method": "The line-up is the mean of 10 stacks in r²SCAN, and the insulator's edges are the median of 6 vibrating cells in dielectric-dependent PBE0. All were quenched with the learned potential PET-MAD. The channel's edges are HSE06's, with spin–orbit coupling. The code is our DFT code, but for the channel's lattice and spin–orbit shift and the permittivity, which are VASP's. The interfaces are abrupt, with no interlayer. A stack has a gap if r²SCAN gives it over 0.3 eV at its one k-point. The others are averaged in, and the barriers are unsound if they are the majority. VASP is version 6.6.1, in our patched build r9 for the channel, and our patched build r10 for the permittivity. Stacks and cells of the glass are tested by their structures, with limits of our own, and those that fail are left out of the means. A stack fails if no chain of bonds leads through its insulator, if it holds a molecule of N₂, or if it partly crystallised. A cell of the glass fails for either of the last two reasons, and also counts as partly crystallised if neighbouring cations' bond-order vectors q₆ overlap by over 0.5 on average. One with a bond between two anions is also run in r²SCAN on 2×2×2 k-points, and fails unless it has a gap of at least 0.5 eV there. Any that fail several tests are counted under only one. The method's own check against measurements was made without these tests. In 1 of the 6 cells of the glass that count, the relaxation stopped with a force of over 0.1 eV/Å left. The largest is 0.25 eV/Å. In 3 of the 6 cells of the glass that count, the conduction edge passes over a different number of empty levels in the snapshot than at rest, so its shift with the vibrations is partly a change of level. PET-MAD gives forces in two ways, as the gradient of its energy and by a quicker direct prediction, which needn't agree with it. The glass alone was quenched with the gradient. The stacks, and the glasses in the method's own check against measurements, were quenched with the direct forces. On average, the middles of the stacks' films are 99% as dense as the glass. The optical permittivity is from r²SCAN in VASP.", "check_against_measurements": {"summary": "Barriers for holes were compared with 18 photoemission values from three groups, mostly of simple oxides on GaN. A change of insulator within one group's values was 0.63 eV off, against 1.03 eV for predicting no change, but among the metal oxides alone it was hardly better than predicting no change. Barriers for electrons failed the same check (1.6 eV off, no better than no change), and oxynitrides, the interface's own dipole and the other properties are unchecked.", "properties": {"barrier for holes": {"bar": "missed, with an error in a change of 0.63 eV, where 0.5 was allowed and predicting no change gives 1.03", "least_change_taken_as_resolved": "0.65 eV"}}, "failed": {"barrier for electrons": "an error in a change of 1.63 eV, against a bar of 0.50 and 1.60 for predicting no change"}}, "known_limit": "Against 12 measured cases on GaN and SiC, ten of this method's conduction edges were within about 0.8 eV, as often high as low. MgO's was about 3 eV too low, and that of an oxide of Al and Ti 1.5 eV too high. So a change in the barrier for electrons between insulators was no better than predicting none.", "caveats": ["By our own rule, a cell is partly crystallised if its cations' strongest Bragg peak is over half a perfect crystal's. Glassy ones have 0.15 to 0.4 of it, and some lie between.", "The hybrid's gaps of these glasses can miss those of real films by about 2 eV either way. Silica's is 9.9 eV against a measured 8.9 (Afanas'ev and Stesmans, 2000), and MgO's barriers on GaN are 2.3 eV for holes and 0.1 for electrons, against a measured 1.2 and 2.8 (Supardan and colleagues, 2019)."], "against_photoemission": "This very pair wasn't compared. In the check's TiO₂ on GaN, the insulator's conduction edge over the channel's valence edge is 0.53 eV above one group's measured value, and the barrier for holes is 0.34 eV above one group's measured value. This design may miss by another amount.", "percent_of_stacks_with_a_gap": 100.0, "channel_gap_ev": 3.154, "values": {"electron_barrier_ev": 0.827, "hole_barrier_ev": 1.207, "insulator_gap_ev": 5.188, "density_g_cm3": 2.857, "optical_permittivity": 3.856}, "standard_errors_of_sampling": {"electron_barrier_ev": 0.087, "hole_barrier_ev": 0.104, "insulator_gap_ev": 0.11, "density_g_cm3": 0.076, "optical_permittivity": 0.117}, "tests_of_the_structures": {"stacks": {"calculated": 10, "passed": 10}, "cells_of_the_glass": {"calculated": 6, "passed": 6}}, "definitions": "The barrier for holes is the channel's valence edge less the insulator's, and that for electrons is the insulator's conduction edge less the channel's. By our own rule, the glass's valence edge passes over one filled level for every 20 anions, which in oxides usually puts it 0.2 to 0.7 eV under the highest, and with nitrogen can put it further. Its conduction edge passes over up to as many empty levels that are spread over fewer than ten atoms.", "run_times": ["r²SCAN and HSE06 on the channel's crystal in our DFT code (4 atoms): 11 s on 16 vCPUs (Intel Xeon).", "melt and quench of the insulator on the channel with PET-MAD, 10 runs (287 atoms): 786 to 1,757 s each on 16 vCPUs (AMD EPYC, Intel Xeon).", "r²SCAN relaxation of the stack in our DFT code, 10 runs (377 atoms): 444 to 1,062 s each on 16 vCPUs (AMD EPYC, Intel Xeon).", "melt, quench and vibrations of the glass with PET-MAD, on its energy's gradient, 6 runs (107 atoms): 3,587 to 3,817 s each on 4 vCPUs (AMD EPYC).", "r²SCAN relaxation of the glass in our DFT code, 6 runs (107 atoms): 147 to 732 s each on 16 vCPUs (AMD EPYC, Intel Xeon).", "levels of the glass in our DFT code, once with HSE06 and twice with dielectric-dependent PBE0, 6 runs (107 atoms): 307 to 681 s each on 16 vCPUs (AMD EPYC, Intel Xeon)."]}